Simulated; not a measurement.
{"formula": "AuAsP2O8", "space_group": "C2/m", "property": "band gap under pressure", "method": {"name": "r²SCAN, from cells of slightly less and more volume with the shape and atoms relaxed, at 0 K", "program": "dft", "known_error": "In our tests of r²SCAN on nine mostly stiff crystals without moments, the gap's dE/d ln V was on average 1.0 eV from the measured one and its dE/dP 7 meV per GPa, though a soft crystal's error per GPa can be many times that."}, "notes": ["The slopes leave out spin–orbit coupling, which can change them.", "The remaining notes are on the crystal's structure and ground state.", "In our tests on compounds of Rh, Ir, Pd, Pt or Au with oxygen or a halogen, the gap in r²SCAN was typically 30 to 50% narrower than HSE06's, which may itself be too wide.", "With spin–orbit coupling a gap in r²SCAN is usually too narrow, so it needn't be nearer the real one than the gap without."], "caution": "Some of these results are doubtful; see the notes after them.", "structure": {"cell": {"a": 7.888, "b": 5.004, "c": 8.444, "beta": 99.98}, "sites": [["Au", "2a", 0, 0, 0], ["As", "2c", 0, 0, 0.5], ["P", "4i", 0.3206, 0, 0.3192], ["O", "4i", 0.2163, 0, 0.4584], ["O", "4i", 0.2267, 0, 0.1517], ["O", "8j", 0.0585, 0.2512, 0.6552]], "relaxed_in": "r²SCAN", "starting_structure": "a calculated one from the Alexandria database"}, "values": {"gap_slope_with_pressure_meV_per_GPa": -82.7, "gap_slope_with_log_volume_eV": 2.27, "least_direct_gap_slope_with_log_volume_eV": 0.6, "hydrostatic_bulk_modulus_GPa": 27.4}, "ground_state": {"method": "r²SCAN", "program": "dft", "energy_above_hull_meV_per_atom": 49, "band_gap_eV": 2.05, "band_gap_with_spin_orbit_eV": 1.76, "magnetic_order": "none"}, "notes_on_the_results": {"notes": ["With 2% less and more volume (steps of 0.02 in ln V), and the shape and atoms relaxed, the pressure changes by +0.61 and −0.49 GPa, which is a bulk modulus of 27.4 GPa. Each 1% of volume changes a by 0.18%, b by 0.04% and c by 0.89%, and the angles too.", "The r²SCAN gap changes by −49 meV when squeezed and by +42 meV when stretched, so dE/d ln V is 2.27 eV and dE/dP is −82.7 meV per GPa.", "The least direct gap changes by −12 meV when squeezed and by +12 meV when stretched, so its dE/d ln V is 0.60 eV and its dE/dP is −22.0 meV per GPa.", "A small strain leads to a lower energy, so the structure may be unstable, and these results are for it with its symmetry kept.", "A slope of under 1 eV in the volume is within the method's error, so even its sign is unsure."]}, "run_times": {"this_property": ["r²SCAN relaxation in a fixed cell, 9 runs (12 atoms, 256 k-points): from 11 s (3 steps) to 19 s (6 steps) on 16 vCPUs (AMD EPYC), summing to 2.4 min.", "r²SCAN single point with band energies, 3 runs (12 atoms, 64 k-points): from 12 s (bands at 56 k-points) to 13 s (bands at 53 k-points) on 4 vCPUs (AMD EPYC), summing to 37 s.", "Together these used 41 vCPU-minutes."]}}